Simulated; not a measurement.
{"subject": "A step of wet etching: the Ge–Ge bond of Ge(GeH₃)₃–GeH₃, attacked in water by H₂O₂ with NH₃, as an oxidant, with 3 further water molecules", "context": "The cluster is a free molecule that stands for one site of germanium, with no lattice to hold it. The etchant is met in the SC-1 clean. Clusters and etchants are crossed systematically, so this needn't be a workable etch, and one step's rate isn't a film's etch rate.", "cluster_smiles": "[GeH3][Ge:1]([GeH3])([GeH3])[GeH3:2]", "etchant_smiles": "[OH:3][OH:4].N", "numbered_atoms": "1 is the centre, 2 leaves it, and 3 or an atom like it attacks, and parts from 4. Protons on N, O, S and halogens are free to move, so the names are of the starting forms.", "total_charge": 0, "method": {"search": "A learned potential (OrbMol-v2), with a correction for the solvent that we fitted to DFT, searched at random for the complexes, intermediates and saddles, with protons passing directly or by way of the other molecules. It kept only paths on which the named etchant breaks the named bond, though a water may bind the centre too, and which leave the cluster's other bonds whole. So an attack by another of the molecules, on another bond or on a capping group may be faster. Most of that search ran on a quicker network that we taught to copy the potential, which then refined the lowest. All structures are closed shells, so no path by way of radicals, or of the solid's own electrons and holes, was searched.", "structures_and_vibrations": "B3LYP-D4 in PySCF, in a C-PCM continuum of water with SMD's radii (but at least 2 Å for metals), then converged the lowest candidates, followed each saddle downhill to both its ends by relaxations in short steps, and gave the vibrations, by differences of its forces. Its basis is def2-SVP on H to F, and def2-TZVP on heavier atoms without the main groups' f functions, with diffuse functions on N, chalcogens and halogens. Every structure, vibration and energy here is from DFT or beyond. ", "energies": "Final energies are single points by PySCF, in the def2-TZVPD basis with density fitting, in SMD's continuum of water at 25 °C, with SMD18's radii for Br and I and at least 2 Å for each metal. Elements past Kr have def2's scalar-relativistic core potentials, and there is no other relativity, no spin–orbit coupling and no counterpoise correction. The second continuum is C-PCM, with 1.2 times the van der Waals radii (1.32 Å for H, and at least 2.4 Å for metals) and no surface tensions. The values in a vacuum are on the same structures. There most ions with two or more negative charges don't bind their last electrons, which only the basis holds in.", "charges_and_bond_orders": "Charges, Wiberg's bond orders (both in intrinsic atomic orbitals) and frontier levels are ωB97M-V's in SMD. Atoms are numbered by their lines in that point's own structure, and angles are in degrees.", "free_energies": "A free energy adds to each method's energy the zero-point and thermal terms of a rigid rotor and harmonic oscillator, with Grimme's free-rotor entropy for soft modes, at 1 mol/L. Each state is the lowest arrangement that was found for it, with no symmetry number or entropy of conformers, so values are for one bond. Changes of conformer and of hydrogen bonds, the moves of protons away from an intermediate's centre or within the reactants' and products' complexes, and a metal's uptake of water are all taken to be fast.", "barriers_and_rates": "The barrier is the largest rise in free energy along the path, from the separate reactants, their complex, or any intermediate that is reached before that rise's top. B3LYP-D4, with estimated thermal terms, judges which minima off the path are so reached. But where such a minimum seemed deep enough to raise the barrier, and its way in lay within about 30 kJ/mol of that top, ωB97M-V at 25 °C settles it for all methods. Every method's barrier is along the path that is lowest by ωB97M-V, which needn't be its own lowest. Rates are Eyring's, with no tunnelling or recrossing. The continuum is that of pure water at 25 °C at every temperature, which is a rough stand-in for a hot or concentrated bath, and its own entropy is counted in the energy. Bringing molecules together costs a gas's entropy here, so a barrier from the separate reactants probably grows too fast with temperature, by roughly 15 kJ/mol in 100 K, and these rates give no reliable activation energy."}, "known_errors": "These calculations missed their check against measurements, in every method. On 31 measured rates of molecules in water, ωB97M-V's barriers are 13 kJ/mol (17%) off on average, which is over a hundredfold in rate. It orders 49 of 53 clearly different pairs of molecules' rates rightly, but its differences are about as far off as the measured ones are large. Against 19 etch rates of Si, Ge and their compounds, each taken as one site's barrier, it's 27 kJ/mol (30%) off, and orders only 16 of 21 clear pairs rightly, so it doesn't predict selectivities. Its 22 activation energies are 30 kJ/mol (51%) too low on average. No molecule tested an oxidation, fluoride's attack on Si, or any bond of Si or Ge but Si–O, and nothing tested HfO₂, ZrO₂, a low-k film or any III–V compound but AlN. For bonds of Ge, ωB97M-V rightly makes SiGe slower than Si in TMAH, but with a barrier 40 kJ/mol (46%) too high. That of Ge in H₂O₂ is 57 (83%) too high, which wrongly makes it slower than Si there, though it really etches far faster. In our oxidations by peroxides, ωB97M-V is on average 14 kJ/mol (about 12% of the barrier) above CCSD(T) at 100 highest saddles whose O–O is over 1.7 Å, by up to 49, but on average level with it at 292 shorter ones. So a barrier with a long O–O is probably too high, and its choice between two mechanisms with unlike O–O lengths is unreliable. The products' complex is the lowest oxidised form that was found, which may lie further steps beyond the last saddle. In our own tests, three new searches in place of the one, with an earlier and less thorough way of following them up, moved 102 barriers by 4 kJ/mol (6%) on average, 13 of them by over 10, and by at most 26. Converging and vibrating the structures again in a triple-zeta basis on every atom moved 21 smaller cases' barriers by 1.2 kJ/mol (1.4%) on average, and by at most 4. The forces leave out the grid's response. Adding it, on a finer grid, moved 34 structures' free energies by 0.3 kJ/mol on average (0.4% of a typical barrier), and by at most 3.", "separate_reactants": {"about": "The zero of every level is the cluster alone at 1 mol/L, and the etchant together with its waters at 1 mol/L, each in the continuum. That leaves out the coming together of NH₃ and H₂O₂ from a dilute bath, whose free energy is +3 kJ/mol by ωB97M-V at 1 mol/L, from three waters round each.", "cluster": {"centre": "Ge2", "centre's_charge": -0.1, "centre's_neighbours": [{"atoms": "Ge2–Ge5", "group": "GeH₃, which leaves", "length_ang": 2.438, "bond_order": 0.98, "charge": 0.29}, {"atoms": "Ge2–Ge1", "group": "GeH₃", "length_ang": 2.438, "bond_order": 0.98, "charge": 0.29, "angle_from_the_leaving_atom": 110}, {"atoms": "Ge2–Ge3", "group": "GeH₃", "length_ang": 2.438, "bond_order": 0.98, "charge": 0.29, "angle_from_the_leaving_atom": 110}, {"atoms": "Ge2–Ge4", "group": "GeH₃", "length_ang": 2.438, "bond_order": 0.98, "charge": 0.29, "angle_from_the_leaving_atom": 109}], "highest_filled_eV": -9.221, "lowest_empty_eV": 1.117}, "etchant_with_its_waters": {"molecules": "H₂O₂ + NH₃ + 3 H₂O", "highest_filled_eV": -10.094}}, "mechanism": "oxidation in one step", "lowest_path_found": [{"point": "the reactants' complex", "molecules": "Ge₅H₁₂ + H₂O₂ + NH₃ + 3 H₂O", "free_energy_at_25_C_kJ_per_mol": {"ωB97M-V": 25.8, "PBE0-D3(BJ)": 23.5, "r²SCAN-D4": 26.4, "LC-ωPBE-D3(BJ)": 23.9, "ωB97M-V in C-PCM": 44.8}, "energy_without_thermal_terms_by_ωB97M-V_kJ_per_mol": -33.5, "centre": "Ge2", "centre's_charge": -0.1, "centre's_neighbours": [{"atoms": "Ge2–Ge5", "group": "GeH₃, which leaves", "length_ang": 2.438, "bond_order": 0.98, "charge": 0.29}, {"atoms": "Ge2–Ge1", "group": "GeH₃", "length_ang": 2.442, "bond_order": 0.98, "charge": 0.29, "angle_from_the_leaving_atom": 108}, {"atoms": "Ge2–Ge3", "group": "GeH₃", "length_ang": 2.439, "bond_order": 0.98, "charge": 0.28, "angle_from_the_leaving_atom": 113}, {"atoms": "Ge2–Ge4", "group": "GeH₃", "length_ang": 2.44, "bond_order": 0.98, "charge": 0.29, "angle_from_the_leaving_atom": 110}]}, {"point": "saddle 1", "what": "Between the two ends of its descents, Ge2–O6 forms, Ge5–O6 forms, Ge2–Ge5 breaks, O6–O7 breaks and H32 moves from O10 to O7.", "unstable_mode_per_cm": "528i", "that_mode_mostly_changes": ["O6–O7", "Ge2–O6"], "free_energy_at_25_C_kJ_per_mol": {"ωB97M-V": 140.1, "PBE0-D3(BJ)": 124.8, "r²SCAN-D4": 91.9, "LC-ωPBE-D3(BJ)": 164.3, "ωB97M-V in C-PCM": 155.6}, "energy_without_thermal_terms_by_ωB97M-V_kJ_per_mol": 76.3, "centre": "Ge2", "centre's_charge": -0.08, "centre's_neighbours": [{"atoms": "Ge2–Ge5", "group": "GeH₃(O), which leaves", "length_ang": 2.605, "bond_order": 0.67, "charge": 0.48}, {"atoms": "Ge2–Ge1", "group": "GeH₃", "length_ang": 2.441, "bond_order": 0.97, "charge": 0.28, "angle_from_the_leaving_atom": 133}, {"atoms": "Ge2–Ge3", "group": "GeH₃", "length_ang": 2.451, "bond_order": 0.97, "charge": 0.26, "angle_from_the_leaving_atom": 100}, {"atoms": "Ge2–Ge4", "group": "GeH₃", "length_ang": 2.447, "bond_order": 0.97, "charge": 0.27, "angle_from_the_leaving_atom": 102}, {"atoms": "Ge2–O6", "group": "O(Ge)(O)", "length_ang": 2.521, "bond_order": 0.22, "charge": -0.54, "hydrogen_bonds_accepted": 2, "angle_from_the_leaving_atom": 47}], "other_changing_bonds": [{"atoms": "Ge5–O6", "length_ang": 2.056, "bond_order": 0.38}, {"atoms": "O6–O7", "length_ang": 1.715, "bond_order": 0.72}]}, {"point": "the products' complex", "molecules": "Ge₅H₁₂O + NH₃ + 4 H₂O", "free_energy_at_25_C_kJ_per_mol": {"ωB97M-V": -313.5, "PBE0-D3(BJ)": -297.0, "r²SCAN-D4": -303.2, "LC-ωPBE-D3(BJ)": -312.1, "ωB97M-V in C-PCM": -289.7}, "energy_without_thermal_terms_by_ωB97M-V_kJ_per_mol": -371.8, "centre": "Ge2", "centre's_charge": 0.42, "centre's_neighbours": [{"atoms": "Ge2–Ge5", "group": "GeH₃(O), which leaves", "length_ang": 3.255, "bond_order": 0, "charge": 0.8}, {"atoms": "Ge2–Ge1", "group": "GeH₃", "length_ang": 2.452, "bond_order": 0.95, "charge": 0.26}, {"atoms": "Ge2–Ge3", "group": "GeH₃", "length_ang": 2.444, "bond_order": 0.97, "charge": 0.28}, {"atoms": "Ge2–Ge4", "group": "GeH₃", "length_ang": 2.449, "bond_order": 0.96, "charge": 0.27}, {"atoms": "Ge2–O7", "group": "O(Ge)", "length_ang": 1.852, "bond_order": 0.7, "charge": -0.88, "hydrogen_bonds_accepted": 2}]}], "barrier": {"at_25_C_kJ_per_mol": {"ωB97M-V": 140.1, "PBE0-D3(BJ)": 124.8, "r²SCAN-D4": 91.9, "LC-ωPBE-D3(BJ)": 164.3, "ωB97M-V in C-PCM": 155.6}, "range_over_the_methods_kJ_per_mol": 72.4, "that_range_as_percent_of_ωB97M-V's_barrier": 52, "by_ωB97M-V_it_runs": "from the separate reactants to saddle 1", "its_parts_by_ωB97M-V_kJ_per_mol": {"energy_in_a_vacuum": 106.8, "the_continuum": -30.5, "zero_point_energy": 4.8, "thermal_enthalpy": 0.4, "minus_T_times_entropy": 58.6}, "the_same_rise_by_the_structures'_B3LYP-D4_kJ_per_mol": 127.3}, "rates": [{"celsius": 25, "barrier_by_ωB97M-V_kJ_per_mol": 140.1, "log10_of_the_rate_per_second_with_1_mol_per_L_of_etchant_with_its_parts_together": {"ωB97M-V": -11.8, "PBE0-D3(BJ)": -9.1, "r²SCAN-D4": -3.3, "LC-ωPBE-D3(BJ)": -16.0, "ωB97M-V in C-PCM": -14.5}}, {"celsius": 80, "barrier_by_ωB97M-V_kJ_per_mol": 150.9, "log10_of_the_rate_per_second_with_1_mol_per_L_of_etchant_with_its_parts_together": {"ωB97M-V": -9.4, "PBE0-D3(BJ)": -7.2, "r²SCAN-D4": -2.3, "LC-ωPBE-D3(BJ)": -13.0, "ωB97M-V in C-PCM": -11.7}}], "net_reaction": {"about": "That bond's reaction with the neutral reagent, between separate molecules in the continuum with no explicit water, each at 1 mol/L but for water, which is pure. The path's own products may differ from these, as by taking up water. Against eight measured equilibria, ωB97M-V's net reactions are 28 kJ/mol (109%) too favourable for the four in which HF replaces a borate's OH, and 6 (47%) off on average for the rest.", "smiles": "OO + [GeH3][Ge]([GeH3])([GeH3])[GeH3] >> O + [GeH3][O][Ge]([GeH3])([GeH3])[GeH3]", "free_energy_at_25_C_kJ_per_mol": {"ωB97M-V": -328.9, "PBE0-D3(BJ)": -312.3, "r²SCAN-D4": -323.1, "LC-ωPBE-D3(BJ)": -325.6, "ωB97M-V in C-PCM": -322.5}, "energy_without_thermal_terms_by_ωB97M-V_kJ_per_mol": -340.6}, "starts_in_the_search": 8322, "series": ["Ge–GeH₃, with H or GeH₃ on the centre, in which what changes is the number of GeH₃ groups on the centre", "Ge–GeH₃, with OH or GeH₃ on the centre, in which what changes is the number of GeH₃ groups on the centre", "Ge–GeH₃, with F or GeH₃ on the centre, in which what changes is the number of GeH₃ groups on the centre", "Ge–GeH₃, with GeH₃ or OGeH₃ on the centre, in which what changes is the number of OGeH₃ groups on the centre", "Ge(GeH₃)₃–GeH₃ with each etchant"], "structures_ang": {"the separate cluster": ["Ge 1.900 -1.438 0.512", "Ge -0.003 -0.001 0.003", "Ge -2.070 -1.262 0.287", "Ge 0.167 0.778 -2.301", "Ge 0.001 1.920 1.503", "H 1.839 -1.941 1.971", "H 1.923 -2.671 -0.418", "H 3.230 -0.673 0.327", "H -2.196 -1.788 1.734", "H -2.112 -2.474 -0.669", "H -3.300 -0.376 -0.009", "H 0.114 -0.409 -3.287", "H -0.993 1.739 -2.645", "H 1.496 1.531 -2.528", "H 1.305 2.733 1.352", "H -1.187 2.859 1.193", "H -0.115 1.471 2.976"], "the reactants' complex": ["Ge 1.584 3.158 2.532", "Ge 0.775 1.972 0.556", "Ge -1.167 0.660 1.232", "Ge 0.136 3.634 -1.112", "Ge 2.598 0.590 -0.285", "O -0.604 -3.395 -2.109", "O 0.357 -2.400 -1.697", "N -0.709 -0.192 -2.672", "O -2.648 -3.030 -0.392", "O 0.946 -2.744 0.942", "O -1.484 -3.148 2.079", "H 2.014 2.164 3.633", "H 0.484 4.071 3.119", "H 2.802 4.043 2.187", "H -0.825 -0.217 2.456", "H -1.686 -0.255 0.108", "H -2.313 1.612 1.642", "H -1.019 4.513 -0.585", "H -0.329 2.972 -2.427", "H 1.329 4.558 -1.440", "H 3.018 -0.454 0.773", "H 3.829 1.474 -0.586", "H 2.219 -0.159 -1.578", "H -1.351 -3.277 -1.454", "H -0.040 -1.518 -2.075", "H -0.305 0.647 -2.250", "H -1.714 -0.158 -2.485", "H -0.591 -0.100 -3.683", "H -2.922 -2.106 -0.506", "H -2.285 -3.067 0.531", "H 0.740 -2.564 -0.009", "H 1.449 -1.971 1.241", "H -1.722 -2.346 2.569", "H -0.567 -2.969 1.743"], "saddle 1": ["Ge -1.688 -0.510 -1.316", "Ge 0.746 -0.332 -1.365", "Ge 1.545 -2.649 -1.438", "Ge 1.349 0.771 -3.465", "Ge 2.477 0.685 0.294", "O 0.502 0.891 0.826", "O -0.049 1.622 2.276", "N -0.108 -1.453 2.139", "O -2.828 -1.092 2.832", "O -2.688 1.472 1.905", "O -0.294 3.126 -0.606", "H -2.367 0.871 -1.182", "H -2.147 -1.379 -0.125", "H -2.230 -1.171 -2.607", "H 1.049 -3.425 -0.194", "H 1.023 -3.400 -2.686", "H 3.088 -2.732 -1.451", "H 0.799 0.001 -4.688", "H 0.760 2.201 -3.516", "H 2.880 0.892 -3.630", "H 2.744 2.203 0.425", "H 2.843 -0.080 1.589", "H 3.613 0.222 -0.714", "H 0.142 -0.571 1.614", "H 0.318 2.510 2.133", "H 0.056 -2.264 1.534", "H 0.480 -1.537 2.974", "H -1.116 -1.415 2.417", "H -3.405 -1.612 2.252", "H -2.871 -0.168 2.474", "H -2.840 1.477 0.947", "H -1.700 1.587 2.007", "H -0.026 2.303 -0.131", "H -0.057 2.954 -1.529"], "the products' complex": ["Ge -1.903 2.408 -0.693", "Ge -0.479 0.463 -1.145", "Ge 1.894 0.901 -0.761", "Ge -0.883 -0.489 -3.365", "Ge -2.632 -1.572 0.205", "O -0.107 0.008 2.613", "O -0.970 -0.824 0.095", "N 0.188 2.753 2.488", "O 2.288 -1.243 2.448", "O 0.984 -2.719 0.448", "O 2.273 -3.143 -1.925", "H -3.119 2.441 -1.642", "H -2.414 2.354 0.760", "H -1.099 3.710 -0.888", "H 2.296 2.073 -1.682", "H 2.186 1.301 0.696", "H 2.758 -0.322 -1.124", "H -0.319 0.466 -4.438", "H -2.396 -0.664 -3.614", "H -0.196 -1.861 -3.509", "H -3.655 -0.446 -0.017", "H -2.691 -2.162 1.620", "H -2.720 -2.649 -0.888", "H -0.013 1.006 2.563", "H -0.458 -0.262 1.734", "H 0.930 3.095 3.102", "H 0.445 3.029 1.537", "H -0.656 3.277 2.727", "H 2.892 -0.632 2.000", "H 1.445 -0.723 2.558", "H 1.540 -2.284 1.134", "H 0.264 -2.063 0.288", "H 1.822 -2.962 -1.062", "H 2.504 -2.265 -2.262"]}, "run_times": ["search by a learned potential (OrbMol-v2) plus a model of solvation (34 atoms): 736 s on 32 vCPUs (AMD EPYC).", "convergence of saddles, with the descents to their ends, by B3LYP-D4 in C-PCM water, in PySCF (34 atoms): 2,697 s on 16 vCPUs (AMD EPYC).", "relaxation of the lowest candidates by B3LYP-D4 in C-PCM water, in PySCF, 2 runs (34 atoms): 1,208 to 1,224 s each on 16 vCPUs (AMD EPYC, Intel Xeon).", "vibrations by B3LYP-D4 in C-PCM water, in PySCF, 3 runs (34 atoms): 1,791 to 2,069 s each on 32 vCPUs (AMD EPYC, Intel Xeon).", "search by a learned potential (OrbMol-v2) plus a model of solvation, 3 runs (17 to 18 atoms): 38 to 508 s each on 16 vCPUs (AMD EPYC).", "relaxation of the lowest candidates by B3LYP-D4 in C-PCM water, in PySCF, 2 runs (17 to 18 atoms): 110 to 352 s each on 8 vCPUs (AMD EPYC).", "vibrations by B3LYP-D4 in C-PCM water, in PySCF, 3 runs (17 to 18 atoms): 131 to 537 s each on 16 vCPUs (AMD EPYC, Intel Xeon).", "relaxation of the lowest candidates by B3LYP-D4 in C-PCM water, in PySCF, 3 runs (3 to 17 atoms): 17 to 174 s each on 4 vCPUs (AMD EPYC).", "search by a learned potential (OrbMol-v2) plus a model of solvation, 2 runs (3 to 4 atoms): 10 to 60 s each on 4 vCPUs (AMD EPYC).", "vibrations by B3LYP-D4 in C-PCM water, in PySCF, 2 runs (3 to 4 atoms): 7 to 13 s each on 4 vCPUs (AMD EPYC).", "def2-TZVPD single points in PySCF, in four functionals in SMD water, and in ωB97M-V also in C-PCM and a vacuum, 3 runs (34 atoms): 1,162 to 1,552 s each on 8 vCPUs (AMD EPYC).", "def2-TZVPD single points in PySCF, in four functionals in SMD water, and in ωB97M-V also in C-PCM and a vacuum, 5 runs (3 to 18 atoms): 18 to 610 s each on 4 vCPUs (AMD EPYC)."]}